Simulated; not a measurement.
{"formula": "BaPdCu2Ga4", "space_group": "R-3m", "property": "optical response and colour of a metal", "method": {"name": "r²SCAN", "program": "dft", "known_error": "In our tests on 21 metals, its reflectance near 633 nm missed the measured one by 4 percentage points in the median, but by 19 to 28 in copper, TiN and AuAl₂, and in an earlier test by 38 in VN."}, "notes": ["The spectrum is that of independent particles, without local fields or spin–orbit coupling. The free electrons' damping isn't calculated, but taken as 0.1 eV. The transitions between bands are smeared by 0.1 eV, and their lifetimes, which would smooth peaks and dips, are left out.", "A reflectance is a flat surface's at normal incidence, and the colour is that of its mirror reflection in daylight. They and ε are means over polarisations. The film is free-standing and has that mean ε, and the sunlight is AM1.5G. The sphere is far smaller than the wavelength, and a value for a range is a mean over photon energy. The dip is the lowest clear local minimum from 390 to 750 nm, and its place is only rough.", "r²SCAN puts the filled d bands of Cu too high, so any transitions from them begin too low, in a true metal by some tenths of an eV.", "The lowest plasmon is taken as the first energy at which ε₁ rises through zero with an ε₂ under 2, or under 5 if that zero is sharp. The strongest peak of energy loss can lie far higher. Over 8 eV ε₁ often grazes zero, so the plasmon can be many eV wide, and another zero could have counted. Its energy hasn't been tested against measurement."], "values": {"unscreened_plasma_energy_of_free_electrons_eV": 5.14, "least_unscreened_plasma_energy_over_polarisations_eV": 2.17, "polarisation_of_plasmon_and_onset": "across c", "lowest_plasmon_eV": 12.08, "interband_onset_eV": null, "reflectance_percent": {"450 nm": 45, "550 nm": 54, "633 nm": 58, "650 nm": 59}, "permittivity_at_633_nm": {"ε1": -1.1, "ε2": 15}, "dip_in_reflectance": {"wavelength_nm": 430, "reflectance_percent": 44}, "interband_ε2": {"0.5 eV": 49, "0.75 eV": 38, "1 eV": 31, "1.25 eV": 17, "1.5 eV": 12, "2 eV": 15, "3 eV": 11, "5 eV": 6.8}, "plasmonic_quality_−ε1/ε2_at_633_nm": 0.07, "colour_CIELAB": {"L*": 78, "a*": -1, "b*": 8, "C*": 8}, "sunlight_absorbed_by_an_opaque_piece_percent": 38, "daylight_through_a_10_nm_film_percent": 30, "width_of_hyperbolic_range_eV": 0.15, "absorption_of_a_small_sphere_in_water_um2_per_um3": {"400 to 700 nm": 21, "700 to 1350 nm": 4.8}, "mean_interband_ε2_from_800_to_2500_nm": 28}, "structure": {"cell": {"a": 4.202, "c": 29.739}, "sites": [["Ba", "3a", 0, 0, 0], ["Pd", "3b", 0, 0, 0.5], ["Cu", "6c", 0, 0, 0.2244], ["Ga", "6c", 0, 0, 0.1296], ["Ga", "6c", 0, 0, 0.4113]], "relaxed_in": "r²SCAN", "starting_structure": "a calculated one from the Alexandria database"}, "ground_state": {"method": "r²SCAN", "program": "dft", "energy_above_hull_meV_per_atom": 95, "magnetic_order": "none"}, "notes_on_the_results": {"notes": ["The free electrons' plasma energy is 5.14 eV (6.1 across c and 2.2 along c). The plasmon is given for light polarised across c, where the crystal conducts best. With the transitions between bands, the lowest plasmon lies at 12.08 eV, where that polarisation's ε₁ rises through zero and ε₂, with the free electrons' part, is 0.70.", "Up to 8 eV, the mean ε₂ of the transitions between bands has a local peak of 15 at 2.1 eV. For light polarised across c, the ε₂ of the transitions between bands is already over 1 at 0.3 eV, the lowest energy that is looked at, so no onset is given. A clear window, in which it stays under 1 just above the plasmon, is looked for only where the plasmon lies under 5 eV.", "At 633 nm, by axis, ε is −7.3 + 11i across c and 11 + 24i along c. Depending on the polarisation, it reflects 61% across c and 52% along c, a contrast of 9 points.", "The absorption of a small sphere of it in water has no strong, clear peak between 0.5 and 5 eV, but rises to 79 μm² per μm³ by 5 eV. The sphere's plasmon needs ε₁ near −3.5 and a small ε₂.", "From 0.55 eV to 0.70 eV the crystal is hyperbolic: ε₁ is negative for one polarisation and positive for another, and in both larger in size than ε₂. The loss matters least at 0.61 eV, where ε is −101 + 65i across c and 25 + 20i along c. Its lower end is set by the positive ε₁, and just beyond it ε is 19 + 19i along c. Its upper end is set by the positive ε₁, and just beyond it ε is 27 + 28i along c."]}, "run_times": {"this_property": ["r²SCAN single point with independent-particle optics (8 atoms, 400 k-points, 116 bands, k·p interpolation between the k-points): 1.8 min on 4 vCPUs (Intel Xeon)."]}}